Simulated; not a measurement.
{"material": "amorphous Hf₀.₇Nb₀.₃O₁.₅₆N₀.₃₉ on SiGe₃", "family": "amorphous insulators on silicon, germanium and other cubic channels", "design": {"channel": "SiGe3", "host": "Hf", "guest": "Nb", "share": 0.3, "nitrogen": 0.2}, "what": "one cell of amorphous Hf₀.₇Nb₀.₃O₁.₅₆N₀.₃₉", "formula": "Hf24Nb10N14O52", "method": "Quenched from the melt with the learned potential PET-MAD, which also gave the vibrations, and relaxed with its cell in r²SCAN (our DFT code). The gap with vibrations is from one snapshot, so its difference from the gap at rest is noisy. A gap is at Γ. It passes over one filled level for every 20 anions, and up to as many empty ones that are spread over fewer than ten atoms. The optical permittivity is from r²SCAN in VASP.", "check_against_measurements": {"summary": "This method failed its check, against internal photoemission from one group on 12 channels and photoemission from seven groups on silicon. Between channels, a change in the insulator's conduction edge over the channel's valence edge was 0.68 eV off (root mean square), where 0.5 was allowed and predicting no change gives 0.70. A change of insulator was 0.69 eV off for electrons, against 0.64, and 0.87 for holes, against 0.92. Without silica, both were about twice as far off as predicting no change. Against internal photoemission, the conduction edges of insulators other than silica lay 0.5 eV too low on silicon, on average, and 0.5 eV too high on germanium. Barriers for holes were 0.7 eV too high on average, and Al₂O₃'s and HfO₂'s on silicon 0.9 to 2.3 eV too high. Nine of the alloy channels weren't compared, SiGe among them. The channel's gap, which the barrier for electrons subtracts, is unchecked, as are the density, the permittivity and the bonds.", "properties": {}}, "caveats": ["By our own rule, a cell is partly crystallised if its cations' strongest Bragg peak is over half a perfect crystal's. Glassy ones have 0.15 to 0.4 of it, and some lie between.", "The hybrid's gaps of these glasses can miss those of real films by about 2 eV either way. Silica's is 9.9 eV against a measured 8.9 (Afanas'ev and Stesmans, 2000)."], "quench_ps": 13.8, "partly_crystallised": false, "density_g_cm3": 8.108, "optical_permittivity_zz": 4.998, "gap_ev": {"r2scan": 3.242, "hse06": 4.114, "dielectric_dependent_pbe0": 4.466, "dielectric_dependent_pbe0_with_vibrations": 4.008}, "cations": {"Hf": {"anions_around": 6.458, "median_bond_angstrom": 2.116}, "Nb": {"anions_around": 5.9, "median_bond_angstrom": 2.014}}, "largest_force_left_ev_angstrom": 0.047, "structure_from_learned_potential": {"lattice_angstrom": [[10.84, 0.0, 0.0], [0.0, 10.84, 0.0], [0.0, 0.0, 10.84]], "sites_fractional": [["Hf", 0.2524, 0.5339, 0.1429], ["O", 0.1432, 0.5889, 0.2915], ["N", 0.4486, 0.1838, 0.9589], ["O", 0.9511, 0.1236, 0.804], ["Hf", 0.8103, 0.4269, 0.6792], ["Hf", 0.893, 0.6574, 0.9789], ["Nb", 0.2916, 0.6528, 0.6942], ["Hf", 0.6498, 0.0151, 0.1742], ["O", 0.1025, 0.6157, 0.6695], ["N", 0.5143, 0.3886, 0.5022], ["O", 0.2856, 0.034, 0.4904], ["Hf", 0.7835, 0.5644, 0.3439], ["N", 0.2006, 0.3277, 0.4807], ["O", 0.1585, 0.8747, 0.1951], ["N", 0.587, 0.8887, 0.5883], ["Nb", 0.6058, 0.1748, 0.8833], ["Hf", 0.3407, 0.9414, 0.1939], ["N", 0.9105, 0.5338, 0.7986], ["Hf", 0.5619, 0.5583, 0.5753], ["O", 0.9307, 0.2573, 0.0663], ["O", 0.0114, 0.9839, 0.9966], ["O", 0.6729, 0.0586, 0.9913], ["O", 0.5066, 0.6083, 0.9907], ["O", 0.8006, 0.788, 0.8846], ["Nb", 0.8652, 0.1149, 0.3517], ["Hf", 0.1438, 0.8291, 0.0136], ["O", 0.0848, 0.7786, 0.4238], ["O", 0.773, 0.5162, 0.0164], ["Nb", 0.1726, 0.9602, 0.6284], ["Hf", 0.0392, 0.169, 0.9575], ["Hf", 0.1567, 0.1476, 0.3922], ["O", 0.271, 0.6963, 0.0625], ["O", 0.8616, 0.7402, 0.3927], ["O", 0.0895, 0.3334, 0.8414], ["Hf", 0.7875, 0.347, 0.1331], ["Hf", 0.5256, 0.7099, 0.2604], ["O", 0.0309, 0.7569, 0.8816], ["Hf", 0.8493, 0.1427, 0.6458], ["O", 0.2843, 0.2132, 0.7446], ["N", 0.7738, 0.9917, 0.7465], ["Hf", 0.9432, 0.922, 0.8282], ["N", 0.0764, 0.1069, 0.578], ["O", 0.3407, 0.9597, 0.7038], ["O", 0.5207, 0.1072, 0.7406], ["O", 0.6826, 0.4115, 0.2866], ["Nb", 0.2571, 0.7, 0.4003], ["Hf", 0.4262, 0.7707, 0.9548], ["O", 0.2729, 0.7456, 0.8354], ["O", 0.8168, 0.0137, 0.4973], ["N", 0.7318, 0.1767, 0.2376], ["O", 0.1458, 0.9949, 0.8029], ["O", 0.6611, 0.5297, 0.7434], ["Nb", 0.6802, 0.8501, 0.7385], ["O", 0.2522, 0.7839, 0.5732], ["O", 0.6571, 0.3183, 0.9944], ["Hf", 0.3594, 0.2288, 0.1352], ["Hf", 0.3296, 0.0588, 0.8639], ["O", 0.7346, 0.2648, 0.7456], ["O", 0.6072, 0.6746, 0.436], ["O", 0.9725, 0.5313, 0.4667], ["O", 0.7428, 0.5041, 0.525], ["N", 0.913, 0.467, 0.2335], ["O", 0.6944, 0.6568, 0.2142], ["O", 0.7674, 0.2381, 0.484], ["O", 0.2545, 0.1097, 0.235], ["O", 0.4647, 0.6527, 0.7054], ["Hf", 0.9702, 0.7053, 0.5615], ["O", 0.0161, 0.8666, 0.6536], ["Hf", 0.6147, 0.4892, 0.9167], ["Hf", 0.131, 0.2746, 0.6455], ["O", 0.7941, 0.7545, 0.6197], ["Hf", 0.7146, 0.8556, 0.4494], ["N", 0.0192, 0.0335, 0.3262], ["Hf", 0.9864, 0.8529, 0.2761], ["O", 0.812, 0.9465, 0.2646], ["N", 0.2652, 0.4809, 0.7695], ["O", 0.3361, 0.4008, 0.0327], ["Nb", 0.332, 0.3445, 0.8599], ["O", 0.5465, 0.8604, 0.853], ["O", 0.4944, 0.3748, 0.8189], ["Nb", 0.6119, 0.2812, 0.4008], ["O", 0.4964, 0.8335, 0.119], ["O", 0.9501, 0.3152, 0.6332], ["O", 0.4531, 0.3034, 0.28], ["N", 0.3606, 0.8135, 0.3367], ["O", 0.0763, 0.5461, 0.0013], ["O", 0.5953, 0.8908, 0.3156], ["N", 0.3085, 0.9326, 0.0017], ["Hf", 0.3524, 0.4154, 0.3949], ["O", 0.2079, 0.3663, 0.2387], ["O", 0.9884, 0.2601, 0.3584], ["Hf", 0.4659, 0.0274, 0.5789], ["O", 0.4758, 0.0781, 0.1785], ["O", 0.9671, 0.7554, 0.1168], ["N", 0.3833, 0.5717, 0.2752], ["Nb", 0.0784, 0.5108, 0.8326], ["O", 0.3433, 0.5767, 0.5128], ["O", 0.5398, 0.1292, 0.4441], ["Nb", 0.0435, 0.4333, 0.3386], ["O", 0.2227, 0.1875, 0.9839]]}, "structure_after_r2scan": {"lattice_angstrom": [[10.833, 0.038, 0.187], [0.038, 10.938, 0.259], [0.187, 0.259, 10.795]], "sites_fractional": [["Hf", 0.3023, 0.5341, 0.1434], ["O", 0.1725, 0.5807, 0.2969], ["N", 0.4412, 0.1755, 0.962], ["O", 0.9469, 0.1218, 0.803], ["Hf", 0.8051, 0.4198, 0.6647], ["Hf", 0.8716, 0.6685, 0.0207], ["Nb", 0.295, 0.6559, 0.7035], ["Hf", 0.6616, 0.0283, 0.1757], ["O", 0.1217, 0.6136, 0.6596], ["N", 0.5182, 0.3876, 0.5039], ["O", 0.2878, 0.0311, 0.4885], ["Hf", 0.7997, 0.5699, 0.3387], ["N", 0.201, 0.3219, 0.4803], ["O", 0.1646, 0.8736, 0.2073], ["N", 0.5843, 0.89, 0.5899], ["Nb", 0.5981, 0.1771, 0.8791], ["Hf", 0.3448, 0.9409, 0.1936], ["N", 0.9149, 0.5492, 0.7257], ["Hf", 0.5614, 0.5568, 0.5719], ["O", 0.9226, 0.2611, 0.0604], ["O", 0.0033, 0.9882, 0.0043], ["O", 0.6761, 0.0657, 0.9897], ["O", 0.483, 0.6, 0.0045], ["O", 0.7916, 0.7867, 0.8965], ["Nb", 0.8708, 0.122, 0.3495], ["Hf", 0.1329, 0.8334, 0.0269], ["O", 0.0906, 0.7656, 0.4329], ["O", 0.7549, 0.5177, 0.0019], ["Nb", 0.171, 0.9516, 0.6328], ["Hf", 0.0297, 0.1697, 0.9544], ["Hf", 0.16, 0.1467, 0.3911], ["O", 0.2496, 0.6873, 0.059], ["O", 0.8638, 0.7426, 0.4027], ["O", 0.0647, 0.3361, 0.8259], ["Hf", 0.783, 0.3582, 0.124], ["Hf", 0.5439, 0.7132, 0.2549], ["O", 0.0187, 0.7619, 0.9058], ["Hf", 0.8462, 0.1374, 0.6438], ["O", 0.2781, 0.2229, 0.7444], ["N", 0.7745, 0.986, 0.7465], ["Hf", 0.9391, 0.9206, 0.8354], ["N", 0.074, 0.0974, 0.5783], ["O", 0.3348, 0.9668, 0.7081], ["O", 0.5151, 0.1038, 0.7438], ["O", 0.6915, 0.4232, 0.2828], ["Nb", 0.2642, 0.6987, 0.4064], ["Hf", 0.4151, 0.771, 0.9582], ["O", 0.2726, 0.7567, 0.8313], ["O", 0.8164, 0.0154, 0.4961], ["N", 0.7334, 0.1868, 0.2377], ["O", 0.1377, 0.9878, 0.8064], ["O", 0.6581, 0.5159, 0.74], ["Nb", 0.6794, 0.8479, 0.7411], ["O", 0.264, 0.7887, 0.5758], ["O", 0.6454, 0.319, 0.9955], ["Hf", 0.3704, 0.2285, 0.1435], ["Hf", 0.3235, 0.0632, 0.8648], ["O", 0.7287, 0.2556, 0.7428], ["O", 0.6176, 0.6763, 0.4292], ["O", 0.9719, 0.5295, 0.4491], ["O", 0.7411, 0.501, 0.5141], ["N", 0.9238, 0.4773, 0.2167], ["O", 0.7256, 0.6711, 0.1925], ["O", 0.772, 0.2391, 0.4781], ["O", 0.2559, 0.1089, 0.2317], ["O", 0.4685, 0.6433, 0.7106], ["Hf", 0.9624, 0.6887, 0.5783], ["O", 0.0158, 0.8518, 0.6631], ["Hf", 0.5952, 0.485, 0.9155], ["Hf", 0.1214, 0.2625, 0.6438], ["O", 0.7847, 0.7546, 0.6237], ["Hf", 0.7154, 0.8596, 0.4511], ["N", 0.0245, 0.036, 0.3332], ["Hf", 0.9942, 0.8572, 0.2937], ["O", 0.8208, 0.9586, 0.2671], ["N", 0.2556, 0.4958, 0.8097], ["O", 0.3617, 0.3921, 0.0346], ["Nb", 0.3235, 0.3439, 0.8648], ["O", 0.5388, 0.8533, 0.8519], ["O", 0.4882, 0.3663, 0.8137], ["Nb", 0.6165, 0.2853, 0.3983], ["O", 0.4908, 0.8285, 0.1148], ["O", 0.9438, 0.3054, 0.6219], ["O", 0.4602, 0.302, 0.2854], ["N", 0.3714, 0.8072, 0.3354], ["O", 0.0085, 0.5408, 0.9789], ["O", 0.6063, 0.8883, 0.3068], ["N", 0.3036, 0.9311, 0.0048], ["Hf", 0.3576, 0.4154, 0.4032], ["O", 0.2268, 0.3718, 0.2332], ["O", 0.9964, 0.2636, 0.347], ["Hf", 0.4644, 0.0282, 0.5806], ["O", 0.4822, 0.0751, 0.1846], ["O", 0.9715, 0.7608, 0.1405], ["N", 0.4147, 0.5692, 0.2794], ["Nb", 0.0575, 0.5104, 0.819], ["O", 0.3506, 0.5738, 0.5202], ["O", 0.5492, 0.1313, 0.4475], ["Nb", 0.0515, 0.4378, 0.3232], ["O", 0.2126, 0.1983, 0.976]]}, "run_times": ["r²SCAN and HSE06 on the channel's crystal in our DFT code (8 atoms): 227 s on 16 vCPUs (AMD EPYC).", "melt, quench and vibrations of the glass with PET-MAD, 6 runs (100 atoms): 852 to 2,712 s each on 4 vCPUs (AMD EPYC, Intel Xeon).", "r²SCAN relaxation of the glass in our DFT code, 6 runs (100 atoms): 165 to 1,984 s each on 16 vCPUs (AMD EPYC, Intel Xeon).", "levels of the glass in our DFT code, once with HSE06 and twice with dielectric-dependent PBE0, 6 runs (100 atoms): 348 to 822 s each on 16 vCPUs (AMD EPYC, Intel Xeon).", "melt and quench of the insulator on the channel with PET-MAD, 10 runs (221 atoms): 824 to 1,153 s each on 16 vCPUs (AMD EPYC, Intel Xeon).", "r²SCAN relaxation of the stack in our DFT code, 10 runs (221 atoms): 248 to 1,446 s each on 16 vCPUs (AMD EPYC, Intel Xeon)."]}